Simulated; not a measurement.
{"series": "Permittivity and gap: rock-salt MgO with 2 M for Mg and 4 Li for Mg in 16 formula units, in the lowest arrangement found, stress-free", "what_changes": "M", "about": "These values are gathered from the members' own records, and the series may have further members that aren't given here. A pair of members is compared in the methods that have both. The methods disagree on it if two put it in opposite orders, each by more than any stated margin, and it's otherwise too close to tell if one is within that margin. Signs are counted likewise. A percentage is null where the mean size is within the margin. Agreement between methods doesn't show that they're right.", "quantities": [{"quantity": "1000 over the mean static permittivity", "methods_and_checks": ["DFT in VASP at 0 K, in small ordered cells, from structures that the learned potential PET-MAD proposed. Each functional has its own relaxations. Of the checks against measurements that bear on such cells, r²SCAN+rVV10 passed 2 and missed 1, as the members' records say. It missed the check of changes with doping and alloying. A doped cell is one arrangement in one shape of cell, either of which can decide the sign of a change. Measured films of about Mg₁₃Be₃O₁₆ have a permittivity of 18 (Lee and others), nearly twice MgO's, which this method misses: r²SCAN+rVV10 gives about 9.6, against MgO's 9.5."], "members": [{"member": "Ti", "note": "As the cell repeats, its added Ti and Li atoms form endless sheets of sites under 4 Å apart.", "r²SCAN+rVV10": 69.2, "PBEsol": 63.6, "LDA": 69.0}, {"member": "Zr", "note": "As the cell repeats, its added Li and Zr atoms form endless sheets of sites under 4 Å apart.", "r²SCAN+rVV10": 75.0, "PBEsol": 70.0, "LDA": 75.1}], "agreement": {"margin": 0.7, "all methods": {"on_each_member's_sign": {"agree": 2, "disagree": 0}, "on_each_pair's_order": {"agree": 1, "disagree": 0}}, "PBEsol against r²SCAN+rVV10": {"on_each_member's_sign": {"agree": 2, "disagree": 0}, "on_each_pair's_order": {"agree": 1, "disagree": 0}, "mean_difference": -5.3, "mean_absolute_difference_as_percent_of_the_mean_size": 7.4, "mean_absolute_difference_in_changes_between_members_as_percent_of_their_mean_size": 10.3}, "LDA against r²SCAN+rVV10": {"on_each_member's_sign": {"agree": 2, "disagree": 0}, "on_each_pair's_order": {"agree": 1, "disagree": 0}, "mean_difference": -0.05, "mean_absolute_difference_as_percent_of_the_mean_size": 0.2, "mean_absolute_difference_in_changes_between_members_as_percent_of_their_mean_size": 5.2}}}, {"quantity": "the permittivity between fields of ±1 MV/cm along the most polarisable axis", "methods_and_checks": ["DFT in VASP at 0 K, in small ordered cells, from structures that the learned potential PET-MAD proposed. Each functional has its own relaxations. For such cells it has no check against measurements. A doped cell is one arrangement in one shape of cell, either of which can decide the sign of a change."], "members": [{"member": "Ti", "note": "As the cell repeats, its added Ti and Li atoms form endless sheets of sites under 4 Å apart.", "r²SCAN+rVV10": 15.1, "PBEsol": 16.5, "LDA": 15.3}, {"member": "Zr", "note": "As the cell repeats, its added Li and Zr atoms form endless sheets of sites under 4 Å apart.", "r²SCAN+rVV10": 13.4, "PBEsol": 14.6, "LDA": 13.5}], "agreement": {"margin": 0.5, "all methods": {"on_each_member's_sign": {"agree": 2, "disagree": 0}, "on_each_pair's_order": {"agree": 1, "disagree": 0}}, "PBEsol against r²SCAN+rVV10": {"on_each_member's_sign": {"agree": 2, "disagree": 0}, "on_each_pair's_order": {"agree": 1, "disagree": 0}, "mean_difference": 1.3, "mean_absolute_difference_as_percent_of_the_mean_size": 9.1, "mean_absolute_difference_in_changes_between_members_as_percent_of_their_mean_size": 11.8}, "LDA against r²SCAN+rVV10": {"on_each_member's_sign": {"agree": 2, "disagree": 0}, "on_each_pair's_order": {"agree": 1, "disagree": 0}, "mean_difference": 0.15, "mean_absolute_difference_as_percent_of_the_mean_size": 1.1, "mean_absolute_difference_in_changes_between_members_as_percent_of_their_mean_size": 5.9}}}, {"quantity": "the gap, in eV", "methods_and_checks": ["DFT in VASP at 0 K, in small ordered cells, from structures that the learned potential PET-MAD proposed. Each functional has its own relaxations, but for the hybrids and any G₀W₀, which are on the r²SCAN+rVV10 structures. Of the checks against measurements that bear on such cells, HSE06 passed 1 and missed none, as the members' records say. A doped cell is one arrangement in one shape of cell, either of which can decide the sign of a change."], "members": [{"member": "Ti", "note": "As the cell repeats, its added Ti and Li atoms form endless sheets of sites under 4 Å apart.", "r²SCAN+rVV10": 3.62, "PBEsol": 3.26, "LDA": 3.25, "HSE06": 4.94, "dielectric-dependent hybrid": 5.91}, {"member": "Zr", "note": "As the cell repeats, its added Li and Zr atoms form endless sheets of sites under 4 Å apart.", "r²SCAN+rVV10": 5.01, "PBEsol": 4.49, "LDA": 4.51, "HSE06": 6.18, "dielectric-dependent hybrid": 7.29}], "agreement": {"margin": 0.02, "all methods": {"on_each_member's_sign": {"agree": 2, "disagree": 0}, "on_each_pair's_order": {"agree": 1, "disagree": 0}}, "PBEsol against r²SCAN+rVV10": {"on_each_member's_sign": {"agree": 2, "disagree": 0}, "on_each_pair's_order": {"agree": 1, "disagree": 0}, "mean_difference": -0.44, "mean_absolute_difference_as_percent_of_the_mean_size": 10.2, "mean_absolute_difference_in_changes_between_members_as_percent_of_their_mean_size": 11.5}, "LDA against r²SCAN+rVV10": {"on_each_member's_sign": {"agree": 2, "disagree": 0}, "on_each_pair's_order": {"agree": 1, "disagree": 0}, "mean_difference": -0.435, "mean_absolute_difference_as_percent_of_the_mean_size": 10.1, "mean_absolute_difference_in_changes_between_members_as_percent_of_their_mean_size": 9.4}, "HSE06 against r²SCAN+rVV10": {"on_each_member's_sign": {"agree": 2, "disagree": 0}, "on_each_pair's_order": {"agree": 1, "disagree": 0}, "mean_difference": 1.25, "mean_absolute_difference_as_percent_of_the_mean_size": 28.9, "mean_absolute_difference_in_changes_between_members_as_percent_of_their_mean_size": 10.8}, "dielectric-dependent hybrid against r²SCAN+rVV10": {"on_each_member's_sign": {"agree": 2, "disagree": 0}, "on_each_pair's_order": {"agree": 1, "disagree": 0}, "mean_difference": 2.29, "mean_absolute_difference_as_percent_of_the_mean_size": 53.0, "mean_absolute_difference_in_changes_between_members_as_percent_of_their_mean_size": 0.7}}}]}